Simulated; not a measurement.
{"formula": "YTa2Ru3", "space_group": "P4/mmm", "property": "orbital make-up of the electronic states", "method": {"name": "r²SCAN, with Löwdin's projections of the states", "program": "our DFT code", "known_error": "In our tests on 61 crystals, our DFT code and VASP agreed within 0.05 eV on a centre and 1 point on a share nine times in ten, but another choice of orbitals often changes a share by 10 to 60% of itself, and typically moves a centre by 0.1 eV, or by 0.3 for an early metal's d and 0.7 for a metal's p."}, "notes": ["Our DFT code projects the states on free atoms' orbitals, made orthogonal by Löwdin's method, and our own script averages over energy, so counts and shares are approximate.", "A shell's centre is the mean energy of the middle 80% of its filled states, over all its element's atoms, and its marks are the means around their 10% and 90% points. Its count includes its share of the bonds, so a formally empty shell has one too.", "Energies are from the Fermi level, and states are counted down to −12 eV, or −17 for Y 4d and Ta 5d. A shell may have gaps between its marks, so its centre is a mean and needn't be a level. Weight in a distant band can pull a mark far out, and the centre too.", "Densities of states are of both spins, and are converged to about 5%, except beside narrow peaks and in dips. Those at the Fermi level are averaged over about 0.1 eV, so beside a steep edge they take in its tail.", "The rest of the states lies in shells that aren't named, such as most elements' outer s, or in no orbital, as between the atoms. Most metals' empty p shells aren't projected on, so their neighbours' counts and shares take in part of that weight.", "The d shell of Y is wide enough to take in part of the neighbours' states, so its weight in the filled states and at the Fermi level can be too high.", "These states are calculated without spin–orbit coupling, which would split Ta 5d.", "The remaining notes are on the crystal's structure and ground state.", "r²SCAN can give a metal moments that are too large, or that the real one lacks, and can choose the wrong order."], "structure": {"cell": {"a": 3.16, "c": 10.363}, "sites": [["Y", "1a", 0, 0, 0], ["Ta", "2g", 0, 0, 0.3407], ["Ru", "1d", 0.5, 0.5, 0.5], ["Ru", "2h", 0.5, 0.5, 0.2063]], "relaxed_in": "r²SCAN", "starting_structure": "a calculated one from the Open Quantum Materials Database"}, "values": {"filled_shells": {"Y 4d": {"electrons_per_atom": 2.1, "centre_eV": -2.16, "lower_mark_eV": -4.3, "upper_mark_eV": -0.5}, "Ta 5d": {"electrons_per_atom": 3.7, "centre_eV": -3.64, "lower_mark_eV": -5.4, "upper_mark_eV": -1.4}, "Ru 4d": {"electrons_per_atom": 7.3, "centre_eV": -3.07, "lower_mark_eV": -5.0, "upper_mark_eV": -1.4}}, "states_at_the_fermi_level_per_eV_per_atom": 0.3, "mean_states_per_eV_per_atom_in_ranges_from_the_fermi_level": {"−1.5 to 0 eV": 0.49, "−0.3 to 0 eV": 0.22, "0 to 0.3 eV": 0.66, "0 to 1.5 eV": 1.01}, "shares_at_the_fermi_level_percent": {"Ru 4d": 33, "Ta 5d": 27, "Y 4d": 24, "the rest": 16}, "states_at_the_fermi_level_per_eV_per_atom_of_its_element": {"Y 4d": 0.42, "Ta 5d": 0.24, "Ru 4d": 0.19}}, "ground_state": {"method": "r²SCAN", "program": "our DFT code", "energy_above_hull_meV_per_atom": 0, "magnetic_order": "antiferromagnetic"}, "notes_on_the_results": {"notes": ["Within 1.5 eV of the Fermi level the density of states, per eV and atom and averaged over about 0.1 eV, is highest (1.34) at the lower end of that range. Within 1.5 eV of the Fermi level it is lowest (0.19) at −0.15 eV."]}, "run_times": {"this_property": ["Our DFT code, r²SCAN single point with density of states (12 atoms, 363 k-points, 1,764-point k-mesh for the density of states, spin-polarised): 38 s on 16 vCPUs (AMD EPYC)."]}}